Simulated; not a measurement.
{"formula": "MgSiS3", "space_group": "P2_1/m", "property": "effective masses", "method": {"name": "r²SCAN+rVV10 without spin–orbit coupling or phonons, as the bare bands' conductivity masses, averaged over each edge's carriers at 300 K", "program": "The DFT code and BoltzTraP2 26.3.1", "known_error": "In our tests against HSE06 with spin–orbit coupling, r²SCAN's mean masses were 8% off for the electrons of 12 semiconductors and 13% off for the holes of nine, which were mostly too light."}, "notes": ["The layers lie in the ab plane.", "A carrier's mass is the harmonic mean over directions.", "The distance to the next band is the least at one k-point, among the states within 0.1 eV of the edge.", "Values are capped at 50 mₑ. A heavier mass is only rough, and the interpolation's noise can make it far too light.", "Coordinates of k are in the reciprocal axes of the conventional cell.", "The remaining notes are on the crystal's structure and ground state.", "The gap in r²SCAN+rVV10 is typically 20 to 30% too narrow, by our tests."], "values": {"electron_mass_mₑ": 0.48, "electron_masses_by_direction_mₑ": {"along b": 0.17, "at 5° from [10−1]": 4.9, "at 25° from [101]": 12}, "electron_mass_within_layers_mₑ": 0.33, "electron_density_of_states_mass_mₑ": 2.2, "effective_density_of_conduction_states_at_300_K_per_cm3": 8.3e+19, "conduction_bottom_at": "zone-boundary point k = (0.5, 0, −0.5)", "distance_to_the_next_conduction_band_eV": 0.1, "hole_mass_mₑ": 1.3, "hole_masses_by_direction_mₑ": {"along b": 0.45, "at 3° from a": 11, "at 3° from the normal to the ab plane": "over 50"}, "hole_mass_within_layers_mₑ": 0.87, "hole_density_of_states_mass_mₑ": 3.2, "effective_density_of_valence_states_at_300_K_per_cm3": 1.4e+20, "valence_top_at": "Γ", "distance_to_the_next_valence_band_eV": 0.1}, "structure": {"cell": {"a": 5.985, "b": 3.513, "c": 10.283, "beta": 96.76}, "sites": [["Mg", "2e", 0.0999, 0.25, 0.1653], ["Si", "2e", 0.3228, 0.25, 0.7377], ["S", "2e", 0.1961, 0.25, 0.9208], ["S", "2e", 0.6623, 0.25, 0.7193], ["S", "2e", 0.8382, 0.25, 0.3661]], "relaxed_in": "r²SCAN+rVV10", "starting_structure": "a calculated one from the Alexandria database"}, "ground_state": {"method": "r²SCAN+rVV10", "program": "dft", "energy_above_hull_meV_per_atom": 106, "magnetic_order": "none"}, "notes_on_the_results": {"notes": ["Holes, whose edge lies at Γ: 0.45 mₑ along b, 11.2 at 3° from a and 64 at 3° from the normal to the ab plane, with a harmonic mean of 1.30. Within the layers the mass runs from 0.45 mₑ along b to 11.2 along a, with a harmonic mean of 0.87. Their density-of-states mass, with all bands and valleys, is 3.20 mₑ. At the edge's own wavevector, the next band lies 0.12 eV lower. Among the states within 0.1 eV of the edge, that vertical distance falls to about 0.10 eV."]}, "run_times": {"this_property": ["r²SCAN+rVV10 single point with band energies, 5 runs (10 atoms, 48 k-points): from 7 s (bands at 72 k-points) to 9 s (bands at 320 k-points) on 16 vCPUs (AMD EPYC), summing to 40 s.", "r²SCAN+rVV10 single point with band energies (10 atoms, 48 k-points, bands at 1 k-point): 6 s on 4 vCPUs (AMD EPYC).", "BoltzTraP2, band interpolation and Boltzmann transport (10 atoms, 6 bands, 565 irreducible k-points): 5 s on 4 vCPUs (Intel Xeon).", "Together these used 11 vCPU-minutes."]}}